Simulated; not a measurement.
{"formula": "MgTi2Ga2", "space_group": "P4/mbm", "property": "optical response and colour of a metal", "method": {"name": "r²SCAN", "program": "dft", "known_error": "In our tests on 21 metals, its reflectance near 633 nm missed the measured one by 4 percentage points in the median, but by 19 to 28 in copper, TiN and AuAl₂, and in an earlier test by 38 in VN."}, "notes": ["The spectrum is that of independent particles, without local fields or spin–orbit coupling. The free electrons' damping isn't calculated, but taken as 0.1 eV. The transitions between bands are smeared by 0.1 eV, and their lifetimes, which would smooth peaks and dips, are left out.", "A reflectance is a flat surface's at normal incidence, and the colour is that of its mirror reflection in daylight. They and ε are means over polarisations. The film is free-standing and has that mean ε, and the sunlight is AM1.5G. The sphere is far smaller than the wavelength, and a value for a range is a mean over photon energy. The dip is the lowest clear local minimum from 390 to 750 nm, and its place is only rough.", "The lowest plasmon is taken as the first energy at which ε₁ rises through zero with an ε₂ under 2, or under 5 if that zero is sharp. The strongest peak of energy loss can lie far higher. Over 8 eV ε₁ often grazes zero, so the plasmon can be many eV wide, and another zero could have counted. Its energy hasn't been tested against measurement."], "values": {"unscreened_plasma_energy_of_free_electrons_eV": 1.64, "least_unscreened_plasma_energy_over_polarisations_eV": 1.56, "polarisation_of_plasmon_and_onset": "none, as they are those of the mean ε", "lowest_plasmon_eV": 14.9, "interband_onset_eV": null, "reflectance_percent": {"450 nm": 46, "550 nm": 52, "633 nm": 52, "650 nm": 54}, "permittivity_at_633_nm": {"ε1": -0.36, "ε2": 17}, "dip_in_reflectance": {"wavelength_nm": 590, "reflectance_percent": 49}, "interband_ε2": {"0.5 eV": 45, "0.75 eV": 42, "1 eV": 41, "1.25 eV": 35, "1.5 eV": 28, "2 eV": 17, "3 eV": 11, "5 eV": 11}, "plasmonic_quality_−ε1/ε2_at_633_nm": 0.02, "colour_CIELAB": {"L*": 77, "a*": -3, "b*": 4, "C*": 5}, "sunlight_absorbed_by_an_opaque_piece_percent": 45, "daylight_through_a_10_nm_film_percent": 25, "width_of_hyperbolic_range_eV": 0.0, "absorption_of_a_small_sphere_in_water_um2_per_um3": {"400 to 700 nm": 18, "700 to 1350 nm": 4.6}, "mean_interband_ε2_from_800_to_2500_nm": 38}, "structure": {"cell": {"a": 6.957, "c": 3.48}, "sites": [["Mg", "2a", 0, 0, 0], ["Ti", "4h", 0.1758, 0.6758, 0.5], ["Ga", "4g", 0.3757, 0.8757, 0]], "relaxed_in": "r²SCAN", "starting_structure": "a calculated one from the Alexandria database"}, "ground_state": {"method": "r²SCAN", "program": "dft", "energy_above_hull_meV_per_atom": 57, "magnetic_order": "none"}, "notes_on_the_results": {"notes": ["The free electrons' plasma energy is 1.64 eV (1.7 across c and 1.6 along c). The mean ε₁ first rises through zero at 0.13 eV, but with an ε₂ of 140 that is too damped to count as a plasmon. The lowest zero that is sharp, or has little loss, is the plasmon at 14.90 eV.", "Up to 8 eV, the mean ε₂ of the transitions between bands has a local peak of 15 at 5.4 eV. It is already over 1 at 0.3 eV, the lowest energy that is looked at, so no onset is given. A clear window, in which it stays under 1 just above the plasmon, is looked for only where the plasmon lies under 5 eV.", "At 633 nm, by axis, ε is −1.7 + 17i across c and 2.3 + 19i along c.", "Between 0.5 and 5 eV, a small sphere of it in water absorbs with its most prominent peak at 3.68 eV, where its cross-section for each volume is 38 μm² per μm³ and ε is 0.72 + 8.1i for the polarisation that absorbs most. The sphere's plasmon needs ε₁ near −3.5 and a small ε₂.", "From 1.55 eV to 2.02 eV, ε₁ is negative for one polarisation and positive for another, and that is the widest of several such stretches. But to count as hyperbolic it has to be larger in size than ε₂ in both, and no such range is 0.05 eV wide. Within that stretch it comes nearest at 1.84 eV, where ε is −3.5 + 20i across c and 3.0 + 20i along c."]}, "run_times": {"this_property": ["r²SCAN single point with independent-particle optics (10 atoms, 350 k-points, 175-point k-mesh for the optics, 132 bands, k·p interpolation between the k-points): 60 s on 4 vCPUs (AMD EPYC)."]}}